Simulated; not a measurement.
{"formula": "FeSc2TiO6", "space_group": "P1", "property": "relaxed structure and formation energy", "method": {"name": "r²SCAN+U (U = 2.5 eV on Fe and 1.4 eV on Ti)", "program": "dft", "known_error": "On oxides and halides with a U in our tests, it missed measured formation enthalpies by 0.03 eV per atom and volumes by 1% on average. Its competing phases and elements may have used any of our builds. Put on one zero, their energies agreed within 0.13 meV per atom in nine of ten, but about one magnetic run in fifty ended in another state."}, "notes": ["A learned potential took the relaxation's first steps, and DFT finished it. No distortion of lower symmetry was looked for, except any that an order of spins or orbitals brings, so the crystal may be unstable against one.", "The hull is built from a list of measured and predicted phases of these elements, in the same method. Most of those were relaxed by a learned potential and then loosely by DFT, which in a few left the potential's cell as it was.", "The energies of the metals with a U, and of O₂, F₂ and Cl₂, each have a shift that is fitted to measured formation enthalpies.", "A label such as Sc1 counts that element's sites, in the structure's order.", "Our list of phases has no other structure of this formula, so none was compared.", "Its gap is called direct or indirect in the zone of the magnetic cell, which is twice as large as the crystal's primitive cell and folds its bands.", "In our tests on oxides, the gap in r²SCAN with a U missed measured ones by 0.5 eV on average, and was about as often too wide as too narrow.", "r²SCAN+U can choose the wrong magnetic order, or give one to a crystal that really has none."], "caution": "Some of these results are doubtful; see the notes after them.", "values": {"formation_energy_eV_per_atom": -3.245, "energy_above_hull_meV_per_atom": 24, "band_gap_eV": 2.05, "gap_is_direct": true, "least_direct_gap_eV": 2.05, "density_g_per_cm3": 4.32, "volume_Å3_per_atom": 11.13, "magnetic_order": "antiferromagnetic", "kind_of_order_is_decided_in_this_method": true, "net_moment_μB_per_formula_unit": 0.0, "dimensions_of_bonding": 3, "is_polar": true, "nearest_neighbours_Å": {"Ti–O": 1.9, "Fe–O": 2.0, "Sc–O": 2.03}, "neighbours": {"Fe": "6 O at 2.00 to 2.33 Å [FeO₆ octahedron, uneven bonds, angles 78 to 105°]", "Sc1 and Sc2": "6 O at 2.03 to 2.21 Å [ScO₆ octahedron, angles 75 to 106°]", "Ti": "6 O at 1.90 to 2.09 Å [TiO₆ octahedron, uneven bonds, angles 79 to 102°]", "O1, O2, O3, O5 and O6": "1 Ti at 1.90 to 2.06 Å, 2 Sc at 2.03 to 2.21 Å and 1 Fe at 2.09 to 2.33 Å", "O4": "1 Fe at 2.00 Å, 2 Sc at 2.05 and 2.19 Å and 1 Ti at 2.09 Å"}, "shortest_distances_of_other_pairs_Å": {"Sc–Ti": 2.92, "Fe–Sc": 3.0, "Fe–Ti": 3.73, "Sc–Sc": 3.77}, "lowest_mixture_of_other_formulas": [{"formula": "Sc2O3", "space_group": "Ia-3", "share_of_atoms": 0.5, "formation_energy_eV_per_atom": -3.946, "structure_is_from": "the Materials Project"}, {"formula": "FeTiO3", "space_group": "P-1", "share_of_atoms": 0.5, "formation_energy_eV_per_atom": -2.592, "structure_is_from": "the Materials Project"}], "energy_above_that_mixture_meV_per_atom": 24}, "structure": {"cell": {"a": 5.223, "b": 5.236, "c": 5.545, "alpha": 117.22, "beta": 90.99, "gamma": 119.59}, "sites": [["Fe", "1a", 0, 0, 0], ["Sc", "1a", 0.2163, 0.4323, 0.6403], ["Sc", "1a", 0.7182, 0.436, 0.14], ["Ti", "1a", 0.5098, 0.0167, 0.5169], ["O", "1a", 0.1431, 0.5616, 0.3366], ["O", "1a", 0.3226, 0.2151, 0.8153], ["O", "1a", 0.4086, 0.196, 0.3259], ["O", "1a", 0.6124, 0.9241, 0.8226], ["O", "1a", 0.7854, 0.9231, 0.3365], ["O", "1a", 0.8976, 0.4973, 0.8127]], "relaxed_in": "r²SCAN+U (U = 2.5 eV on Fe and 1.4 eV on Ti)", "before_relaxation": {"source": "a calculated one from the Alexandria database", "space_group": "P1", "cell": {"a": 5.271, "b": 5.278, "c": 5.6, "alpha": 117.26, "beta": 90.83, "gamma": 119.68}, "sites": [["Fe", "1a", 0, 0, 0], ["Sc", "1a", 0.2157, 0.4317, 0.6409], ["Sc", "1a", 0.7164, 0.432, 0.1359], ["Ti", "1a", 0.5079, 0.0137, 0.5138], ["O", "1a", 0.1419, 0.5608, 0.3359], ["O", "1a", 0.3221, 0.2162, 0.8159], ["O", "1a", 0.4092, 0.1949, 0.3262], ["O", "1a", 0.6086, 0.922, 0.8217], ["O", "1a", 0.7832, 0.9211, 0.3353], ["O", "1a", 0.8975, 0.4964, 0.8126]]}}, "notes_on_the_results": {"notes": ["The lowest orders that were compared lie within 1 meV per magnetic atom of each other, so in this method the crystal would order only below about 10 K, if at all, unless other pairs of spins couple more strongly.", "Through its 6 O, Fe shares a face with 1 Sc, edges with 3 Sc, and corners with 3 Sc and 6 Ti. Through its 6 O, Sc1 shares a face with 1 Fe, edges with 3 Ti, and corners with 3 Fe and 6 Sc (Sc–O–Sc 125 to 134°). Through its 6 O, Sc2 shares a face with 1 Ti, edges with 3 Fe, and corners with 6 Sc (Sc–O–Sc 125 to 134°) and 3 Ti. Through its 6 O, Ti shares a face with 1 Sc, edges with 3 Sc, and corners with 6 Fe and 3 Sc.", "The formation energy is relative to Fe's fitted energy, hcp Sc (ferromagnetic in r²SCAN, unlike the real metal; the moments lower that metal by about 40 meV per Sc atom), Ti's fitted energy and O₂'s fitted energy.", "Occupations of the d shells' natural orbitals, out of 1 for each spin, with U = 2.5 eV on Fe and 1.4 eV on Ti: Fe, majority 1.00 × 2, 0.99 × 3 and minority 0.96, 0.13, 0.08, 0.04 × 2; Ti, 0.30, 0.29, 0.17 × 2, 0.16 in both spins.", "The electrons with a U may settle in several states, and this is the lowest that a search found in this cell."]}, "run_times": {"relaxation_and_ground_state": ["The learned potential PET-OMat, first guess at the structure, which DFT may not use (10 atoms): 8 s on 4 vCPUs (AMD EPYC).", "r²SCAN+U single point, 10 runs: from 11 s (10 atoms, 100 k-points, light settings) to 39 s (10 atoms, 100 k-points, spin-polarised) on 4 vCPUs (AMD EPYC), summing to 3.8 min.", "r²SCAN+U single point, 8 runs (20 atoms, spin-polarised): from 9 s (40 k-points, light settings) to 38 s (196 k-points) on 16 vCPUs (AMD EPYC), summing to 2.2 min.", "r²SCAN+U search for the lowest filling of the orbitals, 2 runs (spin-polarised, light settings): 21 s (20 atoms, 12 k-points) and 42 s (10 atoms, 3×3×3 k-mesh) on 4 vCPUs (AMD EPYC).", "r²SCAN+U relaxation, 3 runs (10 atoms, spin-polarised): from 30 s (7×7×7 k-mesh, 2 steps) to 42 s (392 k-points, 2 steps) on 16 vCPUs (AMD EPYC), summing to 1.8 min.", "r²SCAN+U single point with band energies, 2 runs (20 atoms, 196 k-points, spin-polarised): 37 s (bands at 23 k-points) and 56 s (bands at 134 k-points) on 16 vCPUs (AMD EPYC).", "Together these used 1.8 vCPU-hours."]}}